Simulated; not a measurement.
{"formula": "Sr2Ac3PaN6", "space_group": "C2/m", "property": "effective masses", "method": {"name": "r²SCAN without spin–orbit coupling or phonons, as the bare bands' conductivity masses, averaged over each edge's carriers at 300 K", "program": "The DFT code and BoltzTraP2 26.3.1", "known_error": "We have no test on f bands, whose masses depend strongly on the functional."}, "notes": ["A carrier's mass is the harmonic mean over directions.", "The distance to the next band is the least at one k-point, among the states within 0.1 eV of the edge.", "In reality an actinide's 5f bands are much changed by spin–orbit coupling and by correlation, which are left out, so the figures for any edge that is made of them are only a rough guide.", "Coordinates of k are in the reciprocal axes of the conventional cell.", "The remaining notes are on the crystal's structure and ground state.", "Few compounds of Pa have been made, so a missing competing phase is likelier than usual.", "With spin–orbit coupling a gap in r²SCAN is usually too narrow, so it needn't be nearer the real one than the gap without."], "values": {"electron_mass_mₑ": 0.7, "electron_masses_by_direction_mₑ": {"at 15° from a": 0.46, "at 15° from the normal to the ab plane": 0.59, "along b": 2.6}, "electron_density_of_states_mass_mₑ": 1.5, "effective_density_of_conduction_states_at_300_K_per_cm3": 4.5e+19, "conduction_bottom_at": "zone-boundary point k = (0.5, 0.5, −0.5)", "distance_to_the_next_conduction_band_eV": 0.58, "hole_mass_mₑ": 1.2, "hole_masses_by_direction_mₑ": {"along [101]": 0.8, "along b": 1.1, "along [10−1]": 2.2}, "hole_density_of_states_mass_mₑ": 3.4, "effective_density_of_valence_states_at_300_K_per_cm3": 1.6e+20, "valence_top_at": "zone-boundary point k = (0.5, 0.5, −0.5)", "distance_to_the_next_valence_band_eV": 0.23}, "structure": {"cell": {"a": 6.573, "b": 11.4, "c": 6.52, "beta": 109.11}, "sites": [["Sr", "4g", 0, 0.167, 0], ["Ac", "2c", 0, 0, 0.5], ["Ac", "4h", 0, 0.336, 0.5], ["Pa", "2b", 0, 0.5, 0], ["N", "4i", 0.2866, 0, 0.2513], ["N", "8j", 0.2169, 0.3591, 0.2303]], "relaxed_in": "r²SCAN", "starting_structure": "a calculated one from the Alexandria database"}, "ground_state": {"method": "r²SCAN", "program": "dft", "energy_above_hull_meV_per_atom": 33, "magnetic_order": "none"}, "notes_on_the_results": {"notes": ["The remaining notes are on the crystal's structure and ground state.", "At its size, the gap in r²SCAN is typically 20 to 40% too narrow, by our tests, and can be under half the real one."]}, "run_times": {"this_property": ["r²SCAN single point with band energies, 5 runs (12 atoms, 96 k-points): from 15 s (bands at 88 k-points) to 45 s (bands at 320 k-points) on 16 vCPUs (Intel Xeon), summing to 2.5 min.", "BoltzTraP2, band interpolation and Boltzmann transport (12 atoms, 5 bands, 584 irreducible k-points): 8 s on 4 vCPUs (AMD EPYC).", "Together these used 41 vCPU-minutes."]}}